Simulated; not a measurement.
{"series": "A molecule breaks one of a surface atom's bonds (the etchant: HF; the proton's relay: HF; the surface: β-Si₃N₄(10-10) with 4.5 NH₂ and 4.5 NH per nm²; the site: 1; the bond: to *N (a back bond); the atom's bonds to the solid: 3)", "what_changes": "the atom's end groups", "about": "These values are gathered from the members' own records, and the series may have further members that aren't given here. A pair of members is compared in the methods that have both. The methods disagree on it if two put it in opposite orders, each by more than any stated margin, and it's otherwise too close to tell if one is within that margin. Signs are counted likewise. A percentage is null where the mean size is within the margin. Agreement between methods doesn't show that they're right.", "quantities": [{"quantity": "the adsorption energy, in eV"}, {"quantity": "the reaction energy, in eV", "methods_and_checks": [{"for": ["(NH₂)"], "about": "Plane-wave PAW DFT on slabs in VASP 6.6.1, with no zero-point terms. A learned potential proposed the structures, r²SCAN+rVV10 converged them, and any other method is a single point on those. Where 17 saddles from the same search were set against experiments, mostly for small molecules on silicon and metals, r²SCAN+rVV10's energy from the gas was off by 0.38 eV on average (70% of their mean size), and too low in 16. Against seven measured activation energies of eliminations from silanes, halodisilanes and germanes in the gas, r²SCAN+rVV10 with zero-point terms was off by 0.18 eV on average (8%), and missed our mark on the changes between like reactions (0.28 eV off, or about 100% of their mean size). On those molecules ωB97M-V (7%) and CCSD(T) (5%) met our marks. The highest step of one atom's removal didn't predict the measured activation energies of eight whole etches of Si and SiO₂, and missed our mark. Three of those, all by halogens or their atoms, had a stage for which no path to a stable product was found, and the other five were off by 0.8 eV on average (about 80%). These checks, and any counts of repeated searches, are from calculations in our DFT code, another code. The quickest 26 of 28 steps that were searched afresh in both codes had the same sort of outcome, though in one a search found only a part of the path. Their r²SCAN+rVV10 barriers and other energies differed by a mean 0.018 eV (under 2%), and by at most 0.05 eV but for two reaction energies (0.13 and 0.28 eV), whose searches probably found different products. The other 2 weren't compared. RPBE has no dispersion term, so can put a state that dispersion binds, as it does a large adsorbed molecule, far too high. The methods' agreement is therefore also counted without it. A value “on a cluster” is a hybrid's on the slab, corrected to the named method on a cluster that is cut from it, and so isn't independent of that hybrid's."}, {"for": ["F"], "about": "Plane-wave PAW DFT on slabs in VASP 6.6.1, with no zero-point terms. A learned potential proposed the structures, r²SCAN+rVV10 converged them, and any other method is a single point on those. Where 17 saddles from the same search were set against experiments, mostly for small molecules on silicon and metals, r²SCAN+rVV10's energy from the gas was off by 0.38 eV on average (70% of their mean size), and too low in 16. Against seven measured activation energies of eliminations from silanes, halodisilanes and germanes in the gas, r²SCAN+rVV10 with zero-point terms was off by 0.18 eV on average (8%), and missed our mark on the changes between like reactions (0.28 eV off, or about 100% of their mean size). On those molecules ωB97M-V (7%) and CCSD(T) (5%) met our marks. The highest step of one atom's removal didn't predict the measured activation energies of eight whole etches of Si and SiO₂, and missed our mark. Three of those, all by halogens or their atoms, had a stage for which no path to a stable product was found, and the other five were off by 0.8 eV on average (about 80%). These checks, and any counts of repeated searches, are from calculations in our DFT code, another code. The quickest 26 of 28 steps that were searched afresh in both codes had the same sort of outcome, though in one a search found only a part of the path. Their r²SCAN+rVV10 barriers and other energies differed by a mean 0.018 eV (under 2%), and by at most 0.05 eV but for two reaction energies (0.13 and 0.28 eV), whose searches probably found different products. The other 2 weren't compared. RPBE has no dispersion term, so can put a state that dispersion binds, as it does a large adsorbed molecule, far too high. The methods' agreement is therefore also counted without it."}], "agreement": {"margin": 0.03, "all methods but RPBE": {"on_each_pair's_order": {"agree": 1, "disagree": 0}}, "all methods": {"on_each_pair's_order": {"agree": 1, "disagree": 0}}, "HSE06-D3(BJ) against r²SCAN+rVV10": {"on_each_pair's_order": {"agree": 1, "disagree": 0}, "mean_difference": 0.205, "mean_absolute_difference_as_percent_of_the_mean_size": 26.6}, "rev-vdW-DF2 against r²SCAN+rVV10": {"on_each_pair's_order": {"agree": 1, "disagree": 0}, "mean_difference": 0.08, "mean_absolute_difference_as_percent_of_the_mean_size": 10.4}, "RPBE against r²SCAN+rVV10": {"on_each_pair's_order": {"agree": 1, "disagree": 0}, "mean_difference": 0.395, "mean_absolute_difference_as_percent_of_the_mean_size": 51.3}}}]}